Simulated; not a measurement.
{"formula": "Hf2PtAl3", "space_group": "P6_3/mmc", "property": "orbital make-up of the electronic states", "method": {"name": "r²SCAN, with Löwdin's projections of the states", "program": "our DFT code", "known_error": "In our tests on 61 crystals, our DFT code and VASP agreed within 0.05 eV on a centre and 1 point on a share nine times in ten, but another choice of orbitals often changes a share by 10 to 60% of itself, and typically moves a centre by 0.1 eV, or by 0.3 for an early metal's d and 0.7 for a metal's p."}, "notes": ["Our DFT code projects the states on free atoms' orbitals, made orthogonal by Löwdin's method, and our own script averages over energy, so counts and shares are approximate.", "A shell's centre is the mean energy of the middle 80% of its filled states, over all its element's atoms, and its marks are the means around their 10% and 90% points. Its count includes its share of the bonds, so a formally empty shell has one too.", "Energies are from the Fermi level, and states are counted down to −12 eV, or −17 for Hf 5d and Al 3p. A shell may have gaps between its marks, so its centre is a mean and needn't be a level. Weight in a distant band can pull a mark far out, and the centre too.", "Densities of states are of both spins, and are converged to about 5%, except beside narrow peaks and in dips. Those at the Fermi level are averaged over about 0.1 eV, so beside a steep edge they take in its tail.", "The rest of the states lies in shells that aren't named, such as most elements' outer s, or in no orbital, as between the atoms. Most metals' empty p shells aren't projected on, so their neighbours' counts and shares take in part of that weight.", "These states are calculated without spin–orbit coupling, which would split Hf 5d and Pt 5d."], "caution": "The crystal's structure or ground state is in some doubt; see the notes after the results.", "structure": {"cell": {"a": 5.272, "c": 8.36}, "sites": [["Hf", "4f", "1/3", "2/3", 0.0681], ["Pt", "2a", 0, 0, 0], ["Al", "6h", 0.8304, 0.6608, 0.25]], "relaxed_in": "r²SCAN", "starting_structure": "a calculated one from the Alexandria database"}, "values": {"filled_shells": {"Hf 5d": {"electrons_per_atom": 3.1, "centre_eV": -1.92, "lower_mark_eV": -5.6, "upper_mark_eV": -0.2}, "Pt 5d": {"electrons_per_atom": 8.9, "centre_eV": -4.3, "lower_mark_eV": -5.8, "upper_mark_eV": -2.3}, "Al 3p": {"electrons_per_atom": 2.4, "centre_eV": -3.73, "lower_mark_eV": -7.7, "upper_mark_eV": -0.9}}, "states_at_the_fermi_level_per_eV_per_atom": 0.56, "mean_states_per_eV_per_atom_in_ranges_from_the_fermi_level": {"−1.5 to 0 eV": 0.62, "−0.3 to 0 eV": 0.75, "0 to 0.3 eV": 0.49, "0 to 1.5 eV": 0.39}, "shares_at_the_fermi_level_percent": {"Hf 5d": 70, "Al 3p": 13, "Pt 5d": 8, "the rest": 8}, "states_at_the_fermi_level_per_eV_per_atom_of_its_element": {"Hf 5d": 1.18, "Pt 5d": 0.28, "Al 3p": 0.15}}, "ground_state": {"method": "r²SCAN", "program": "our DFT code", "energy_above_hull_meV_per_atom": 8, "magnetic_order": "antiferromagnetic"}, "notes_on_the_results": {"notes": ["Within 1.5 eV of the Fermi level the density of states, per eV and atom and averaged over about 0.1 eV, is highest (0.94) at −0.40 eV. It stays above half of that from −0.72 to +0.18 eV. Within 1.5 eV of the Fermi level it is lowest (0.19) at +1.30 eV.", "The remaining notes are on the crystal's structure and ground state.", "The crystal lies 8 meV per atom above another structure of this formula, one from our own calculations in space group Ama2.", "DFT often gives a metal weak moments that the real one lacks, so this one's may not be real."]}, "run_times": {"this_property": ["Our DFT code, r²SCAN single point with density of states, 2 runs (24 atoms, 140 k-points, 832-point k-mesh for the density of states, spin-polarised): 2.0 to 2.2 min each on 16 vCPUs (AMD EPYC)."]}}